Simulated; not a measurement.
{"formula": "Sr6N3HCl2", "space_group": "P-3m1", "property": "electric field gradients and quadrupole couplings", "method": {"name": "r²SCAN", "program": "dft", "known_error": "In our tests on 74 crystals, 83 quadrupole couplings of various elements lay typically 10% from the measured ones, and within 25% four times in five, though small ones can be far off."}, "notes": ["The gradients are for atoms at rest. Vzz is the tensor's principal value of largest size. A coupling is the size of eQVzz/h, for the isotope's tabulated quadrupole moment Q (Stone, IAEA, INDC(NDS)-0833, 2021). A site's number counts its element's sites in the structure's order.", "Our tests had no ²H, and no ¹⁴N in a molecule. Where water or a CH₃, NH₃ or NH₄ group turns, a measured coupling is an average, and can be far smaller.", "The remaining notes are on the crystal's structure and ground state.", "The gap in r²SCAN is typically 20 to 30% too narrow, by our tests."], "structure": {"cell": {"a": 3.863, "c": 20.376}, "sites": [["Sr", "2c", 0, 0, 0.2806], ["Sr", "2d", "1/3", "2/3", 0.0661], ["Sr", "2d", "1/3", "2/3", 0.5873], ["N", "1a", 0, 0, 0], ["N", "2d", "1/3", "2/3", 0.3464], ["H", "1b", 0, 0, 0.5], ["Cl", "2d", "1/3", "2/3", 0.8267]], "relaxed_in": "r²SCAN", "starting_structure": "a calculated one, made by putting other elements into a structure from the Materials Project or the Crystallography Open Database and relaxing it with the learned potential PET-OMat"}, "values": {"sites": {"Sr1": {"Vzz_1e21_V_per_m2": 2.78, "asymmetry": 0.0, "isotope": "87Sr", "quadrupole_coupling_size_MHz": 20.5, "highest_NQR_line_MHz": 3.42}, "Sr2": {"Vzz_1e21_V_per_m2": 2.69, "asymmetry": 0.0, "isotope": "87Sr", "quadrupole_coupling_size_MHz": 19.9, "highest_NQR_line_MHz": 3.31}, "Sr3": {"Vzz_1e21_V_per_m2": 5.13, "asymmetry": 0.0, "isotope": "87Sr", "quadrupole_coupling_size_MHz": 37.9, "highest_NQR_line_MHz": 6.31}, "N1": {"Vzz_1e21_V_per_m2": 1.17, "asymmetry": 0.0, "isotope": "14N", "quadrupole_coupling_size_MHz": 0.579, "highest_NQR_line_MHz": 0.434}, "N2": {"Vzz_1e21_V_per_m2": 1.23, "asymmetry": 0.0, "isotope": "14N", "quadrupole_coupling_size_MHz": 0.609, "highest_NQR_line_MHz": 0.457}, "H": {"Vzz_1e21_V_per_m2": 0.018, "asymmetry": 0.0, "isotope": "2H", "quadrupole_coupling_size_MHz": 0.0013, "highest_NQR_line_MHz": 0.001}, "Cl": {"Vzz_1e21_V_per_m2": 1.89, "asymmetry": 0.0, "Vzz_axis": "along c", "isotope": "35Cl", "quadrupole_coupling_size_MHz": 3.73, "highest_NQR_line_MHz": 1.87}}}, "ground_state": {"method": "r²SCAN", "program": "dft", "energy_above_hull_meV_per_atom": 1, "magnetic_order": "none"}, "notes_on_the_results": {"notes": ["By Löwdin's projections, Cl's p orbital along the axis of Vzz holds 1.79 electrons, and the two across it 1.83 each on average. These counts move charge from anions to cations, so they compare only between sites with like neighbours, and to about 0.03 electron. In our tests an imbalance of under 0.2 electron followed the gradient poorly."]}, "run_times": {"this_property": ["r²SCAN single point with electric field gradients (12 atoms, 200 k-points): 16 s on 4 vCPUs (Intel Xeon).", "r²SCAN single point (12 atoms, 200 k-points): 25 s on 4 vCPUs (Intel Xeon).", "Together these used 2.7 vCPU-minutes."]}}